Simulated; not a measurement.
{"formula": "MgCdSe2", "space_group": "Pmc2_1", "property": "large polarons", "method": {"name": "r²SCAN+rVV10, by Fröhlich's model and Feynman's solution of it, from the band masses, the Born charges and the vibrations at Γ, with the response to a field in r²SCAN", "program": "dft", "known_error": "In our tests on six simple semiconductors and halides, the electrons' coupling lay within 20% of the value that follows from measurements in five (listed by Devreese, arXiv:cond-mat/0004497) and was half of it in CuCl (whose measured phonon we took from memory), and holes, edges of d or f bands and compounds of Pb, Bi or Po weren't tested."}, "notes": ["Spin–orbit coupling is left out. Where an edge is made of the levels of Se, other than s levels, it can change that carrier's mass severalfold, and the other values change with the mass.", "Masses are in electron masses, at the polar phonons' energy from each band edge, and α is the Fröhlich coupling. The model leaves out short-range forces, which can trap a carrier whatever its α.", "The remaining notes are on the crystal's structure and ground state.", "The gap in r²SCAN+rVV10 is typically 20 to 30% too narrow, by our tests."], "structure": {"cell": {"a": 4.265, "b": 7.364, "c": 6.928}, "sites": [["Mg", "2a", 0, 0.1665, 0], ["Cd", "2b", 0.5, 0.3317, 0.4983], ["Se", "2a", 0, 0.1594, 0.6297], ["Se", "2b", 0.5, 0.3269, 0.1157]], "relaxed_in": "r²SCAN+rVV10", "starting_structure": "a calculated one from the Alexandria database"}, "values": {"electron_frohlich_coupling": 0.616, "electron_polaron_binding_meV": 19, "electron_polaron_mass_m_e": 0.19, "hole_frohlich_coupling": 1.58, "hole_polaron_binding_meV": 50, "hole_polaron_mass_m_e": 1.7, "mean_longitudinal_polar_phonon_meV": 31}, "ground_state": {"method": "r²SCAN+rVV10", "program": "dft", "energy_above_hull_meV_per_atom": 12, "magnetic_order": "none"}, "notes_on_the_results": {"notes": ["ε∞ is 5.12 and ε₀ is 7.94, and 1/ε∞ − 1/ε₀, as a mean over directions, is 0.0693. The longitudinal polar modes that screen most lie between 23 and 40 meV.", "Electrons, at Γ: the conductivity mass is 0.17, and α uses ⟨√m⟩² = 0.17. Summed over the polar modes, α is 0.62, and with a mean phonon of 31 meV the length √(ħ/2mω) is 27.0 Å. The polaron is bound by 19.0 meV, and its mass is 0.19.", "Holes, at Γ: the conductivity mass is 1.2, and α uses ⟨√m⟩² = 1.1, over 2 bands. Summed over the polar modes, α is 1.58, and with a mean phonon of 31 meV the length √(ħ/2mω) is 10.5 Å. The polaron is bound by 49.6 meV, and its mass is 1.7. With the band's anisotropy, the coupling adds to the polaron's mass, to first order, as α = 1.90 would in a round band. The bands' mixing, which is left out, would make the polaron heavier. By direction and band, the masses run from about 0.27 to 2.5 or more, so one mass stands for them only roughly.", "Each band within 0.12 eV of an edge is calculated out to 0.4 Å⁻¹ from it, and interpolated smoothly between the calculated directions. The conductivity mass is from the carriers' mean squared speed in those bands, by Boltzmann's weights. Their kT is set to two fifths of the phonons' energy, so that a parabolic band's current would be carried at that energy.", "For the coupling and the range of masses, a band is taken as a parabola in each direction, which understates α and the polaron's mass where it flattens further out. Where it doesn't reach the phonons' energy, the parabola is fitted where it comes nearest to that, and is rough. In the coupling, a split-off band counts by its Boltzmann factor at 300 K, or is left out if it's over 0.04 eV away and flat in some direction. A polaron's mass is the conductivity mass times the factor that Feynman's whole solution gives for the ellipsoid that best fits its band."]}, "run_times": {"this_property": ["r²SCAN+rVV10 finite-difference Γ-point phonons with their ground state (8 atoms, 72 k-points): 50 s on 16 vCPUs (AMD EPYC).", "r²SCAN DFPT permittivity and Born charges with their ground state (8 atoms, 72 k-points, 200-point k-mesh for the density and further k-points of its own for the field's response): 36 s on 16 vCPUs (AMD EPYC).", "r²SCAN+rVV10 single point with band energies (8 atoms, 54 k-points, bands at 56 k-points): 20 s on 4 vCPUs (AMD EPYC).", "Together these used 24 vCPU-minutes."]}}